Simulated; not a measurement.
{"formula": "CoSbS", "space_group": "Pbca", "property": "relaxed structure and formation energy", "method": {"name": "r²SCAN", "program": "dft", "known_error": "On compounds other than oxides and halides in our tests, it missed measured formation enthalpies by 0.06 eV per atom and volumes by 1.6% on average. Its competing phases and elements may have used any of our builds. Put on one zero, their energies agreed within 0.13 meV per atom in nine of ten, but about one magnetic run in fifty ended in another state."}, "notes": ["A learned potential took the relaxation's first steps, and DFT finished it. No distortion of lower symmetry was looked for, except any that an order of spins or orbitals brings, so the crystal may be unstable against one.", "The values with spin–orbit coupling rest on a further run, with no atom moved. All the others leave it out.", "The hull is built from a list of measured and predicted phases of these elements, in the same method. Most of those were relaxed by a learned potential and then loosely by DFT, which in a few left the potential's cell as it was.", "In our tests the cohesive energies of 22 transition metals missed by 0.4 eV per atom on average, and a compound carries its elements' errors in proportion."], "caution": "Some of these results are doubtful; see the notes after them.", "values": {"formation_energy_eV_per_atom": -0.37, "energy_above_hull_meV_per_atom": 0, "cohesive_energy_eV_per_atom": 3.78, "band_gap_eV": 0.64, "gap_is_direct": false, "least_direct_gap_eV": 0.67, "density_g_per_cm3": 7.01, "volume_Å3_per_atom": 16.8, "magnetic_order": "none", "formation_energy_with_spin_orbit_eV_per_atom": -0.369, "band_gap_with_spin_orbit_eV": 0.65, "least_direct_gap_with_spin_orbit_eV": 0.68, "dimensions_of_bonding": 3, "is_polar": false, "nearest_neighbours_Å": {"Co–S": 2.27, "Co–Sb": 2.51}, "neighbours": {"Co": "3 S (1 at 2.27, 1 at 2.29 and 1 at 2.31 Å) and 3 Sb (1 at 2.51, 1 at 2.53 and 1 at 2.55 Å)", "Sb": "3 Co (1 at 2.51, 1 at 2.53 and 1 at 2.55 Å) and 1 S at 2.52 Å [2 more S at 3.29 to 3.30 Å]", "S": "3 Co (1 at 2.27, 1 at 2.29 and 1 at 2.31 Å) and 1 Sb at 2.52 Å"}, "shortest_distances_of_other_pairs_Å": {"Sb–Sb": 3.34, "Co–Co": 3.34}, "lowest_mixture_of_other_formulas": [{"formula": "Co3S4", "space_group": "Fd-3m", "share_of_atoms": 0.583, "formation_energy_eV_per_atom": -0.541, "structure_is_from": "the Materials Project"}, {"formula": "CoSb3", "space_group": "Im-3", "share_of_atoms": 0.333, "formation_energy_eV_per_atom": -0.142, "structure_is_from": "the Materials Project"}, {"formula": "Sb", "share_of_atoms": 0.083}], "energy_above_that_mixture_meV_per_atom": -7}, "measured": ["Measured at an unlisted temperature: a = 5.842 Å, b = 5.951 Å and c = 11.666 Å (The Canadian Mineralogist 13, 188, 1975; COD 9004094). The relaxed volume is 0.6% smaller. In the measured cell, the relaxed fractional coordinates put every atom within 0.02 Å of its measured place.", "The measured band gap is about 0.62 eV, below 200 K, from the optical absorption edge, on a single crystal, taken here to be of the form with space group Pbca (Yang et al., Physical Review B, 2021).", "The measured optical gap is about 0.62 eV, below 200 K, by extrapolating the optical absorption edge, on a single crystal, taken here to be of the form with space group Pbca (Yang et al., Physical Review B, 2021).", "Measurements find no magnetic order, by magnetic susceptibility, on a single crystal (Du et al., arXiv:2009.05572, 2020).", "The measured hardness is 10.1 GPa, a Vickers hardness, under 0.15 N, by microindentation, on a synthetic sample (Cabri et al., The Canadian Mineralogist, 1970).", "The measured Debye temperature is 426 K, from the low-temperature heat capacity, on a single crystal (Du et al., arXiv:2009.05572, 2020).", "A measured gap includes the effects of vibrations and of spin–orbit coupling, which usually narrow it, and an optical one is lower again by the exciton's binding. Where the gap is indirect, a value that isn't said to be direct or indirect may be the lowest direct gap.", "Measured: band gap 0.69 eV (polycrystal, Arrhenius slope of the intrinsic resistivity above 700 K).", "Measured: band gap 0.69 eV (undoped, from high-temperature resistivity, Arrhenius fit of resistivity).", "Measured: band gap 0.5 eV (pararammelsbergite type, thermal gap, from data above 600 K, resistivity vs temperature).", "Measured: density 6.97 g/cm³ (pararammelsbergite type, 298 K, ordered, X-ray density).", "Measured: volume 16.90 Å³/atom (diffraction)."], "structure": {"cell": {"a": 5.822, "b": 5.947, "c": 11.643}, "sites": [["Co", "8c", 0.0138, 0.166, 0.1155], ["Sb", "8c", 0.1195, 0.0499, 0.3201], ["S", "8c", 0.1319, 0.6883, 0.5652]], "relaxed_in": "r²SCAN", "before_relaxation": {"source": "a measured one from the Crystallography Open Database", "space_group": "Pbca", "cell": {"a": 5.842, "b": 5.951, "c": 11.666}, "sites": [["Co", "8c", 0.0136, 0.1657, 0.1159], ["Sb", "8c", 0.118, 0.05, 0.32], ["S", "8c", 0.1333, 0.6905, 0.5659]]}}, "notes_on_the_results": {"notes": ["With a gap as narrow as this crystal's, r²SCAN can put the wrong valley lowest, as it does in Ge.", "Through its 3 S, Co shares an edge with 1 Co, and corners with 4 Co (Co–S–Co 123 to 126°). That count leaves out Sb.", "The formation energy is relative to ferromagnetic fcc Co (lower in r²SCAN than its usual form), rhombohedral Sb and orthorhombic S₈.", "Another structure of this formula, a measured one (COD 9004093) in space group Pmn2_1, lies 10 meV per atom above the crystal.", "The relaxed crystal is itself among the listed phases, one from the Materials Project, and the Materials Project or the COD lists a sample in its space group.", "No moments survive from a start with parallel spins.", "The band gap is indirect, from a point near k = (0, 0, 0.39) to Γ. At their nearest, the two edges' k-points lie 0.21 Å⁻¹ apart. The least direct gap lies at a point near k = (0, 0, 0.33). Here k is in the reciprocal axes of the conventional cell.", "Without spin–orbit coupling, a narrow gap in r²SCAN of a compound of Sb, Te, Hg or Tl can be too wide as well as too narrow."]}, "run_times": {"relaxation_and_ground_state": ["r²SCAN single point, 2 runs (24 atoms): 17 s (36 k-points) and 40 s (24 k-points, spin-polarised) on 4 vCPUs (AMD EPYC).", "r²SCAN single point, 2 runs (24 atoms): 12 s (100 k-points) and 19 s (128 k-points) on 16 vCPUs (AMD EPYC).", "r²SCAN relaxation (24 atoms, 48 k-points, 6 steps): 13 s on 16 vCPUs (AMD EPYC).", "r²SCAN single point with band energies, 2 runs (24 atoms, 64 k-points): 13 s (bands at 26 k-points) and 27 s (bands at 94 k-points) on 16 vCPUs (AMD EPYC).", "r²SCAN single point with band energies (24 atoms, 64 k-points, bands at 7 k-points): 28 s on 4 vCPUs (AMD EPYC).", "r²SCAN+SOC single point with band energies (24 atoms, 36 k-points, bands at 15 k-points): 28 s on 16 vCPUs (AMD EPYC).", "Together these used 36 vCPU-minutes."]}}